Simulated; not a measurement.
{"formula": "Ca3Pt", "space_group": "Cmcm", "property": "electric field gradients and quadrupole couplings", "method": {"name": "r²SCAN+rVV10", "program": "dft", "known_error": "These runs use's own PAW data, which differ from the ground state's."}, "notes": ["The gradients are for atoms at rest. Vzz is the tensor's principal value of largest size. A coupling is the size of eQVzz/h, for the isotope's tabulated quadrupole moment Q (Stone, IAEA, INDC(NDS)-0833, 2021). A site's number counts its element's sites in the structure's order.", "Spin–orbit coupling is left out, which can move the gradients at and beside Pt. In our tests it moved some heavy elements' by next to nothing, and Bi's in Bi₂Se₃ by over half.", "We haven't compared a gradient at Pt with measurement, so the known error doesn't cover it."], "caution": "Some of these results are doubtful; see the notes after them.", "structure": {"cell": {"a": 4.107, "b": 12.71, "c": 9.26}, "sites": [["Ca", "4c", 0, 0.0787, 0.25], ["Ca", "8f", 0, 0.349, 0.0658], ["Pt", "4c", 0, 0.7429, 0.25]], "relaxed_in": "r²SCAN+rVV10", "starting_structure": "a calculated one from the Alexandria database"}, "values": {"sites": {"Ca1": {"Vzz_1e21_V_per_m2": 2.8, "asymmetry": 0.32, "isotope": "43Ca", "quadrupole_coupling_size_MHz": 2.76, "highest_NQR_line_MHz": 0.585}, "Ca2": {"Vzz_1e21_V_per_m2": 1.54, "asymmetry": 0.01, "isotope": "43Ca", "quadrupole_coupling_size_MHz": 1.52, "highest_NQR_line_MHz": 0.325}, "Pt": {"Vzz_1e21_V_per_m2": 10.3, "asymmetry": 0.22, "Vzz_axis": "along a"}}}, "ground_state": {"method": "r²SCAN+rVV10", "program": "dft", "energy_above_hull_meV_per_atom": 11, "magnetic_order": null}, "notes_on_the_results": {"notes": ["By Löwdin's projections in the DFT code, Pt's d orbitals hold 9.21 electrons, and dxy + dx²−y² − (dxz + dyz)/2 − dz² is 0.00, with z along the axis of Vzz. These counts move charge from anions to cations, so they compare only between sites with like neighbours, and to about 0.03 electron. A positive imbalance makes Vzz more positive, but uneven p orbitals, which aren't counted, often outweigh it.", "The gradient at Pt is what is left of large parts that cancel.", "At Ca1 and Ca2, a coarser mesh of k-points may change the gradient by up to a quarter, or by 0.04 × 10²¹ V/m² where it is small.", "The remaining notes are on the crystal's structure and ground state.", "Another structure of this formula, one built by analogy with a form of Ca₃Pd, in space group Pnma, lies 6 meV per atom below the crystal."]}, "run_times": {"this_property": ["r²SCAN+rVV10 single point with electric field gradients (8 atoms, 1,600 k-points): 2.1 min on 4 vCPUs (Intel Xeon).", "r²SCAN+rVV10 single point with electric field gradients on a coarser k-mesh as a check (8 atoms, 864 k-points): 3.4 min on 4 vCPUs (Intel Xeon).", "r²SCAN+rVV10 single point (8 atoms, 400 k-points): 12 s on 16 vCPUs (AMD EPYC).", "Together these used 25 vCPU-minutes."]}}